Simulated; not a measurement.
{"formula": "C11H12O7S", "space_group": "P2_1/m", "property": "spin–orbit splittings at the band edges", "method": {"name": "r²SCAN with spin–orbit coupling", "program": "dft", "known_error": "In our tests on 11 semiconductors with no atom heavier than tellurium, r²SCAN's split-off energies were typically 5% under the measured ones (in Carrier and Wei, arXiv:cond-mat/0403409), while its gaps are usually too narrow, and its spin splittings have had only one test against measurement (Sakano et al., arXiv:1205.3005)."}, "notes": ["The bands, and so the gap, were made self-consistent with spin–orbit coupling, with no atom moved.", "The crystal has an inversion, which with time reversal keeps every level twofold, so no band's spins are split.", "Coordinates of k are in the reciprocal axes of the conventional cell.", "The remaining notes are on the crystal's structure and ground state.", "In a crystal of molecules, the gap in r²SCAN+rVV10 was typically 35 to 45% narrower than by G₀W₀ in our tests."], "structure": {"cell": {"a": 8.612, "b": 6.501, "c": 10.589, "beta": 96.73}, "sites": [["C", "2e", 0.0164, 0.25, 0.2926], ["C", "2e", 0.0821, 0.25, 0.5285], ["C", "2e", 0.1317, 0.25, 0.4078], ["C", "2e", 0.1473, 0.25, 0.7667], ["C", "2e", 0.1934, 0.25, 0.6357], ["C", "2e", 0.2904, 0.25, 0.3946], ["C", "2e", 0.3519, 0.25, 0.6214], ["C", "2e", 0.4012, 0.25, 0.5012], ["C", "2e", 0.571, 0.25, 0.4877], ["C", "4f", 0.3651, 0.5436, 0.1146], ["H", "2e", -0.0058, 0.25, 0.111], ["H", "2e", 0.3282, 0.25, 0.3011], ["H", "2e", 0.4375, 0.25, 0.7045], ["H", "2e", 0.7116, 0.25, 0.3596], ["H", "2e", 0.9582, 0.25, 0.5392], ["H", "2e", 0.9644, 0.25, 0.8566], ["H", "4f", 0.3221, 0.5656, 0.2066], ["H", "4f", 0.3186, 0.0961, 0.0681], ["H", "4f", 0.4928, 0.5446, 0.1243], ["O", "2e", -0.0058, 0.25, 0.7679], ["O", "2e", 0.0797, 0.25, 0.1856], ["O", "2e", 0.2421, 0.25, 0.8623], ["O", "2e", 0.5977, 0.25, 0.3668], ["O", "2e", 0.6733, 0.25, 0.5774], ["O", "2e", 0.8743, 0.25, 0.2947], ["O", "2e", 0.8814, 0.25, 0.9867], ["S", "2e", 0.7038, 0.25, 0.9881]], "relaxed_in": "r²SCAN+rVV10", "starting_structure": "a measured one from the Crystallography Open Database"}, "values": {"r²SCAN_gap_without_the_coupling_eV": 3.51, "r²SCAN_gap_with_the_coupling_eV": 3.51, "valence_top_at": "near k = (0.35, 0.19, −0.3)", "conduction_bottom_at": "zone-boundary point k = (0, 0, 0.5)", "valence_spin_splitting_meV": 0, "valence_spin_splitting_coefficient_α_eV_Å": 0, "conduction_spin_splitting_meV": 0, "conduction_spin_splitting_coefficient_α_eV_Å": 0}, "ground_state": {"method": "r²SCAN+rVV10", "program": "dft", "energy_above_hull_meV_per_atom": 168, "magnetic_order": "none"}, "notes_on_the_results": {"notes": ["Without the coupling, neither edge is a threefold level that lies clear of the other bands, so no split-off energy is given.", "The remaining notes are on the crystal's structure and ground state.", "Its volume ends 8% smaller than in the measured structure from which it began. The calculation leaves out thermal and zero-point expansion."]}, "run_times": {"this_property": ["r²SCAN single point, 2 runs (62 atoms): 9 s (18 k-points) and 17 s (72 k-points) on 16 vCPUs (Intel Xeon).", "r²SCAN single point with band energies, 2 runs (62 atoms, 18 k-points): 20 s (bands at 31 k-points) and 31 s (bands at 55 k-points) on 16 vCPUs (Intel Xeon).", "r²SCAN+SOC single point with band energies (62 atoms, 18 k-points, with a search for the band edges over many further k-points): 39 s on 16 vCPUs (Intel Xeon).", "Together these used 31 vCPU-minutes."]}}